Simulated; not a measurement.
{"formula": "SrCaZn2F8", "space_group": "I-4", "property": "surface energy and band edges", "of": {"face": "(0 0 1)", "terminations": ["2 F, with CaZn at 0.94 Å beneath it as cut", "2 F, with SrZn at 1.02 Å beneath it as cut"]}, "method": {"name": "r²SCAN on a slab, with HSE06 for the band edges that are marked so", "program": "dft", "known_error": "In our tests on ten faces, ionisation energies were on average 0.4 eV off in HSE06 and 0.8 in r²SCAN, and up to 1.1 and 1.7 too low (MgO), and seven faces' affinities 0.3 and 0.4 eV off on average, and up to 0.9 and 1.2; the surface energy is untested."}, "notes": ["The band edges are the crystal's own, and leave out the face's states in the gap, which either side may hold.", "The cut breaks 7.0 Ca–F (2.38 Å) and 7.0 Sr–F (2.49 Å) bonds per nm², for the two new faces together.", "The slab's two sides differ, so its energy and stress are their means, and any pair of numbers is in the order of the terminations.", "The slab is bare and stoichiometric. A learned potential (PET-OMat) chose its cut and starting positions, from which r²SCAN relaxed it, with its middle held. A reconstruction may have been missed.", "The remaining notes are on the crystal's structure and ground state.", "The gap of a halide in r²SCAN is typically 25 to 35% too narrow, by our tests."], "values": {"mean_surface_energy_J_per_m2": 0.56, "ionisation_energy_eV": [8.78, 8.66], "electron_affinity_eV": [2.91, 2.78], "ionisation_energy_hse06_eV": [10.05, 9.95], "electron_affinity_hse06_eV": [2.45, 2.36], "filled_surface_states_above_valence_top_eV": 0.33, "mean_tensile_surface_stress_averaged_over_directions_N_per_m": 0.5, "outer_atoms_move_out_from_slab_middle_A": [{"F": -0.05}, {"F": -0.09}]}, "structure": {"cell": {"a": 5.352, "c": 11.311}, "sites": [["Sr", "2a", 0, 0, 0], ["Ca", "2c", 0, 0.5, 0.25], ["Zn", "2b", 0, 0, 0.5], ["Zn", "2d", 0, 0.5, 0.75], ["F", "8g", 0.1619, 0.258, 0.4096], ["F", "8g", 0.1804, 0.756, 0.8332]], "relaxed_in": "r²SCAN", "starting_structure": "a calculated one from the Alexandria database", "slab": {"atoms": 36, "thickness_A": 17.0, "surface_cell": {"a": 5.35, "b": 5.35, "gamma": 90.0}}}, "ground_state": {"method": "r²SCAN", "program": "dft", "energy_above_hull_meV_per_atom": 20, "magnetic_order": "none"}, "run_times": {"this_property": ["The learned potential PET-OMat, first guess at the structure, which DFT may not use (12 atoms): 12 s on 4 vCPUs (Intel Xeon).", "The learned potential PET-OMat, screening and relaxations of candidate slabs, 3 runs (at most 128 atoms): from 1.7 min (1 face) to 8.1 min (12 faces) on 16 vCPUs (AMD EPYC), summing to 12 min.", "r²SCAN single point, 12 runs (cell with vacuum): from 10 s (48 atoms, 4 k-points) to 29 s (72 atoms, 9 k-points) on 16 vCPUs (AMD EPYC), summing to 3.9 min.", "r²SCAN single point, 7 runs: from 13 s (12 atoms, 60 k-points) to 52 s (36 atoms, 6 k-points, cell with vacuum) on 4 vCPUs, summing to 3.2 min.", "r²SCAN relaxation in a fixed cell, 8 runs (9 k-points, cell with vacuum): from 13 s (24 atoms, 5 steps) to 74 s (72 atoms, 7 steps) on 16 vCPUs, summing to 5.3 min.", "r²SCAN single point with band energies, 4 runs (cell with vacuum): from 65 s to 89 s (both of those: 60 atoms, 12 k-points, bands at 29 k-points) on 16 vCPUs, summing to 4.9 min.", "r²SCAN single point with band energies, 2 runs (12 atoms, bands at 1 k-point): 7 s (4×4×4 k-mesh) and 8 s (32 k-points) on 4 vCPUs.", "HSE06 single point, 5 runs: from 10 s (12 atoms, 32 k-points) to 45 s (36 atoms, 6 k-points, cell with vacuum) on 16 vCPUs (AMD EPYC), summing to 2.6 min.", "Together these used 7.8 vCPU-hours.", "These runs were for 4 cuts of its faces together."]}}